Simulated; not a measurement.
{"material": "amorphous Si₁O₁.₇₁N₀.₁₉ on monolayer WSe₂", "family": "amorphous insulators on monolayer channels", "design": {"channel": "WSe2", "host": "Si", "guest": null, "share": 0.3, "nitrogen": 0.1}, "what": "one periodic stack of amorphous Si₁O₁.₇₁N₀.₁₉ and monolayer WSe₂, with two interfaces", "formula": "W12H8N10O85Se24Si48", "method": "A stack is periodic, with one perfect trigonal prismatic sheet of 12 formula units between the two faces of a film of the insulator. The film was melted and quenched alone by the learned potential PET-MAD, with every mass set to 25 u, and four hydrogens on each face, which extra anions balance (two H₂O in an oxide). Restraints kept it within 21 Å, the anions apart, and each hydrogen on an anion near its face. That potential, with D3's dispersion, laid the sheet on the film and set the stack's height. Then r²SCAN+rVV10 relaxed its atoms for up to about eight steps at Γ, and r²SCAN at one other k-point lined up the sheet and the film's middle by the potentials at their atoms. The insulator's edges are medians over 6 cells of the glass alone, which PET-MAD quenched and r²SCAN relaxed. They are from PBE0 with 1/ε∞ of exact exchange, in one snapshot of PET-MAD's zero-point and 300 K vibrations. The sheet is cut from the 2H crystal, as r²SCAN+rVV10 relaxes that. Its edges are the free sheet's in HSE06, each moved as spin–orbit coupling moves r²SCAN's. The code is our DFT code, but for the crystal, the spin–orbit shifts and the glass's ε∞, which are VASP's.", "check_against_measurements": {"summary": "This method failed its check, against 20 barriers for holes by photoemission on MoS₂ and WS₂ of one or more layers. A change of insulator was 1.31 eV off (root mean square), where 0.5 was allowed and predicting no change gives 1.28. The values were 1.0 eV off, and the worst, one each of TiO₂ and ZnO, 2.5 eV. Three changes of channel on silica were 0.95 eV off, against 0.57. Six conduction edges by internal photoemission were from 0.4 eV too low to 1.4 eV too high. These figures are from before hydrogen was tethered to the anions in the melt. The channel's gap, which the barrier for electrons subtracts, is unchecked, as are the density, the permittivity and the bonds.", "properties": {}}, "caveats": ["The barriers rest on the dipoles of the film's faces, which the potential and the assumed amount of hydrogen set, and the standard errors leave that out. The potential feels no long-range field, and nothing keeps a film unpolarised. So a stack's barriers are for the film's middle, between faces whose own can differ by 2 eV. An insulator that is grown on a sheet may meet it quite differently, and its screening of the sheet's gap isn't included.", "A stack has a gap if r²SCAN gives it over 0.3 eV at its one k-point. The others are averaged in, and the mean is unsound if they are the majority.", "By our own rule, a cell is partly crystallised if its cations' strongest Bragg peak is over half a perfect crystal's. Glassy ones have 0.15 to 0.4 of it, and some lie between.", "The hybrid's gaps of these glasses can miss those of real films by about 2 eV either way. Silica's is 9.9 eV against a measured 8.9 (Afanas'ev and Stesmans, 2000).", "The quick quench leaves defects in some films, such as molecules of water, or silicon with under four anions."], "against_photoemission": "This very pair wasn't compared. In the check's SiO₂ on multilayer WSe₂, the insulator's conduction edge over the channel's valence edge is 0.41 eV below one group's measured value. Nitrogen moves the valence edge, and this design may miss by another amount.", "this_stack": {"electron_barrier_ev": 1.909, "hole_barrier_ev": 4.874, "r2scan_gap_at_one_k_point_ev": 2.291}, "mean_of_all_stacks": {"electron_barrier_ev": 2.07, "hole_barrier_ev": 4.713, "percent_with_a_gap": 100.0}, "partly_crystallised": false, "strongest_bragg_peak_of_the_cations": 0.272, "closest_pair_across_without_hydrogen": {"atoms": "Se–O", "angstrom": 3.05}, "hydrogens_on_no_anion": 0, "oxygens_with_two_or_more_hydrogens": 0, "silicons_with_under_four_anions": 0, "quench_ps": 13.8, "structure_from_learned_potential": {"lattice_angstrom": [[11.424, 0.0, 0.0], [-5.712, 9.894, 0.0], [0.0, 0.0, 27.755]], "sites_fractional": [["W", 0.1553, 0.6711, 0.0629], ["Se", 0.8229, 0.3372, 0.0042], ["Se", 0.822, 0.3376, 0.1231], ["W", 0.3216, 0.0036, 0.0635], ["Se", 0.9884, 0.6706, 0.0031], ["Se", 0.9894, 0.6711, 0.1232], ["W", 0.1557, 0.1708, 0.0636], ["Se", 0.8231, 0.8382, 0.0031], ["Se", 0.8213, 0.837, 0.1229], ["W", 0.3219, 0.5039, 0.0626], ["Se", 0.9886, 0.1702, 0.0039], ["Se", 0.9886, 0.1708, 0.1231], ["W", 0.4881, 0.8384, 0.062], ["Se", 0.1547, 0.5032, 0.0029], ["Se", 0.1562, 0.5049, 0.1229], ["W", 0.4893, 0.337, 0.0638], ["Se", 0.1555, 0.0044, 0.0034], ["Se", 0.1552, 0.0039, 0.1235], ["W", 0.6558, 0.671, 0.0625], ["Se", 0.3236, 0.3366, 0.004], ["Se", 0.3224, 0.3385, 0.1232], ["W", 0.8217, 0.0041, 0.0633], ["Se", 0.489, 0.6708, 0.0024], ["Se", 0.4881, 0.672, 0.121], ["W", 0.6544, 0.1701, 0.0635], ["Se", 0.3209, 0.8379, 0.0025], ["Se", 0.3222, 0.837, 0.1229], ["W", 0.8225, 0.5047, 0.0634], ["Se", 0.488, 0.1701, 0.0038], ["Se", 0.4884, 0.1702, 0.1237], ["W", 0.989, 0.8373, 0.0633], ["Se", 0.6556, 0.5032, 0.0034], ["Se", 0.6557, 0.5054, 0.1232], ["W", 0.9894, 0.3375, 0.0634], ["Se", 0.6564, 0.0055, 0.0029], ["Se", 0.6541, 0.0031, 0.1229], ["O", 0.823, 0.5519, 0.7735], ["Si", 0.9258, 0.5953, 0.8184], ["O", 0.48, 0.0443, 0.4971], ["Si", 0.253, 0.2681, 0.8656], ["O", 0.2401, 0.0057, 0.48], ["O", 0.0449, 0.3482, 0.6759], ["O", 0.1596, 0.2785, 0.9101], ["N", 0.8993, 0.2608, 0.2428], ["Si", 0.8841, 0.9542, 0.7543], ["O", 0.9837, 0.1348, 0.5054], ["N", 0.5571, 0.4548, 0.5165], ["O", 0.0858, 0.0077, 0.3163], ["Si", 0.5085, 0.5341, 0.2572], ["O", 0.106, 0.6072, 0.3458], ["Si", 0.7232, 0.3275, 0.3654], ["O", 0.0901, 0.2847, 0.5854], ["Si", 0.3344, 0.9978, 0.5204], ["Si", 0.586, 0.5472, 0.4619], ["O", 0.4003, 0.2877, 0.8822], ["O", 0.7335, 0.8015, 0.6244], ["O", 0.1505, 0.2784, 0.2558], ["O", 0.5991, 0.5389, 0.7533], ["O", 0.1558, 0.8844, 0.6175], ["O", 0.9313, 0.295, 0.765], ["O", 0.0774, 0.6503, 0.7987], ["Si", 0.6388, 0.6964, 0.7573], ["Si", 0.1644, 0.1448, 0.7716], ["Si", 0.7213, 0.8881, 0.669], ["O", 0.5204, 0.646, 0.4686], ["O", 0.4706, 0.3097, 0.6785], ["N", 0.1517, 0.5302, 0.8648], ["O", 0.8501, 0.146, 0.6248], ["O", 0.9317, 0.3873, 0.5946], ["Si", 0.5066, 0.3025, 0.3908], ["O", 0.3934, 0.3666, 0.5978], ["O", 0.6995, 0.1188, 0.7317], ["Si", 0.5959, 0.3882, 0.2774], ["Si", 0.0705, 0.3504, 0.7344], ["O", 0.3712, 0.4958, 0.2887], ["O", 0.7661, 0.2539, 0.3239], ["O", 0.6588, 0.3289, 0.7335], ["O", 0.9398, 0.2903, 0.8861], ["O", 0.3655, 0.5279, 0.5397], ["O", 0.2907, 0.2324, 0.3209], ["O", 0.2472, 0.1067, 0.657], ["O", 0.1816, 0.138, 0.8298], ["O", 0.6202, 0.2605, 0.4116], ["O", 0.9856, 0.8478, 0.4655], ["Si", 0.2074, 0.7892, 0.5947], ["O", 0.9856, 0.7386, 0.3145], ["O", 0.8717, 0.4384, 0.3866], ["Si", 0.9688, 0.5246, 0.5645], ["N", 0.5275, 0.8981, 0.8687], ["O", 0.1016, 0.0665, 0.576], ["Si", 0.0056, 0.2026, 0.3714], ["Si", 0.9851, 0.1803, 0.2642], ["Si", 0.1787, 0.59, 0.8053], ["O", 0.104, 0.5107, 0.4319], ["O", 0.9388, 0.0431, 0.2326], ["O", 0.2548, 0.2755, 0.5196], ["O", 0.5622, 0.7276, 0.8001], ["O", 0.2603, 0.8417, 0.5406], ["Si", 0.9868, 0.2976, 0.6214], ["Si", 0.859, 0.0753, 0.4658], ["Si", 0.6156, 0.1846, 0.7091], ["O", 0.6862, 0.3338, 0.2485], ["Si", 0.427, 0.6644, 0.508], ["N", 0.448, 0.3597, 0.2464], ["N", 0.1519, 0.9405, 0.3869], ["O", 0.9142, 0.703, 0.853], ["Si", 0.0302, 0.477, 0.3807], ["O", 0.3415, 0.0874, 0.568], ["Si", 0.6365, 0.1345, 0.5121], ["Si", 0.2106, 0.0408, 0.6037], ["O", 0.9208, 0.4951, 0.2798], ["O", 0.4677, 0.6605, 0.6254], ["O", 0.1628, 0.4977, 0.7578], ["Si", 0.134, 0.8884, 0.444], ["Si", 0.8495, 0.8115, 0.4364], ["N", 0.723, 0.1749, 0.8285], ["O", 0.5022, 0.794, 0.5468], ["O", 0.6828, 0.2931, 0.511], ["Si", 0.2085, 0.1099, 0.3623], ["O", 0.3443, 0.8031, 0.6204], ["Si", 0.1532, 0.6273, 0.4713], ["O", 0.8389, 0.04, 0.7881], ["O", 0.119, 0.1691, 0.39], ["O", 0.4516, 0.0884, 0.7078], ["O", 0.5871, 0.3705, 0.8177], ["O", 0.4662, 0.1095, 0.8471], ["Si", 0.3622, 0.1608, 0.6976], ["O", 0.0396, 0.9966, 0.7582], ["Si", 0.4743, 0.7948, 0.6037], ["O", 0.5374, 0.6611, 0.223], ["Si", 0.8072, 0.3062, 0.8682], ["Si", 0.7973, 0.155, 0.7784], ["O", 0.219, 0.3711, 0.8341], ["O", 0.941, 0.1358, 0.3196], ["Si", 0.3935, 0.4025, 0.541], ["O", 0.0774, 0.6419, 0.6002], ["Si", 0.6943, 0.1054, 0.6198], ["O", 0.8784, 0.8261, 0.3786], ["N", 0.6009, 0.3558, 0.3375], ["Si", 0.8194, 0.3333, 0.2724], ["O", 0.357, 0.1776, 0.3942], ["O", 0.8975, 0.1555, 0.4154], ["O", 0.0536, 0.5482, 0.5162], ["Si", 0.6706, 0.408, 0.5411], ["Si", 0.5276, 0.2673, 0.8629], ["O", 0.6322, 0.0896, 0.5684], ["O", 0.6599, 0.197, 0.6532], ["Si", 0.0185, 0.8693, 0.3476], ["O", 0.6196, 0.5394, 0.6432], ["Si", 0.601, 0.6657, 0.6479], ["O", 0.8004, 0.7961, 0.7686], ["O", 0.7416, 0.6545, 0.45], ["O", 0.3299, 0.7105, 0.8025], ["N", 0.6152, 0.7458, 0.7021], ["O", 0.6155, 0.9356, 0.6377], ["O", 0.1444, 0.7525, 0.4501], ["Si", 0.105, 0.1891, 0.5443], ["Si", 0.6641, 0.4449, 0.7688], ["Si", 0.4839, 0.8078, 0.8154], ["O", 0.3101, 0.6786, 0.4829], ["O", 0.5249, 0.9503, 0.7872], ["O", 0.8523, 0.9869, 0.6992], ["Si", 0.5208, 0.3836, 0.6279], ["N", 0.6657, 0.295, 0.8994], ["O", 0.7375, 0.0967, 0.4862], ["O", 0.1559, 0.7123, 0.2573], ["O", 0.8825, 0.4604, 0.8494], ["Si", 0.0418, 0.6396, 0.299], ["Si", 0.1073, 0.3672, 0.876], ["O", 0.3034, 0.1677, 0.7491], ["O", 0.8286, 0.5245, 0.552], ["Si", 0.301, 0.3279, 0.2782], ["O", 0.1306, 0.2516, 0.7458], ["O", 0.6556, 0.5566, 0.275], ["O", 0.8012, 0.9155, 0.4562], ["O", 0.607, 0.3428, 0.5935], ["O", 0.5187, 0.4339, 0.4202], ["Si", 0.5597, 0.0409, 0.837], ["O", 0.0549, 0.3597, 0.3601], ["H", 0.9332, 0.3021, 0.2098], ["H", 0.2213, 0.6828, 0.2565], ["H", 0.9776, 0.9936, 0.2476], ["H", 0.6314, 0.7191, 0.2153], ["H", 0.0935, 0.5609, 0.8821], ["H", 0.522, 0.8743, 0.9038], ["H", 0.6913, 0.3662, 0.9255], ["H", 0.902, 0.77, 0.8362]]}, "structure_after_r2scan": {"lattice_angstrom": [[11.424, 0.0, 0.0], [-5.712, 9.894, 0.0], [0.0, 0.0, 27.755]], "sites_fractional": [["W", 0.1687, 0.7322, 0.0661], ["Se", 0.8364, 0.3997, 0.0066], ["Se", 0.8357, 0.3993, 0.1267], ["W", 0.3348, 0.0652, 0.0666], ["Se", 0.002, 0.7322, 0.006], ["Se", 0.0027, 0.7327, 0.1266], ["W", 0.1697, 0.2325, 0.0664], ["Se", 0.8359, 0.8994, 0.0058], ["Se", 0.8343, 0.8973, 0.126], ["W", 0.3355, 0.5655, 0.0659], ["Se", 0.0022, 0.232, 0.0067], ["Se", 0.0027, 0.2318, 0.1262], ["W", 0.5024, 0.9003, 0.0654], ["Se", 0.1685, 0.565, 0.0059], ["Se", 0.1697, 0.5661, 0.1266], ["W", 0.5023, 0.3992, 0.0669], ["Se", 0.1691, 0.066, 0.0061], ["Se", 0.1684, 0.0653, 0.1269], ["W", 0.6686, 0.7318, 0.0656], ["Se", 0.3366, 0.3989, 0.0064], ["Se", 0.3355, 0.3997, 0.1269], ["W", 0.8348, 0.0651, 0.0664], ["Se", 0.5019, 0.7324, 0.0054], ["Se", 0.5022, 0.7341, 0.1251], ["W", 0.6687, 0.2321, 0.0665], ["Se", 0.3347, 0.8995, 0.0058], ["Se", 0.3357, 0.8986, 0.1263], ["W", 0.8357, 0.5663, 0.0665], ["Se", 0.5011, 0.2322, 0.0069], ["Se", 0.5019, 0.2318, 0.1269], ["W", 0.0024, 0.899, 0.0662], ["Se", 0.6684, 0.5643, 0.006], ["Se", 0.6689, 0.5664, 0.1267], ["W", 0.0028, 0.3992, 0.0665], ["Se", 0.6699, 0.067, 0.0057], ["Se", 0.6683, 0.0652, 0.1266], ["O", 0.8199, 0.5418, 0.7761], ["Si", 0.9278, 0.5771, 0.8188], ["O", 0.4782, 0.0297, 0.4957], ["Si", 0.2483, 0.2463, 0.865], ["O", 0.239, 0.9941, 0.4787], ["O", 0.0426, 0.3313, 0.675], ["O", 0.1531, 0.2545, 0.909], ["N", 0.8958, 0.2533, 0.2418], ["Si", 0.8828, 0.9361, 0.7526], ["O", 0.982, 0.1214, 0.5045], ["N", 0.5536, 0.4403, 0.5164], ["O", 0.0684, 0.9897, 0.3158], ["Si", 0.4965, 0.5205, 0.2596], ["O", 0.1003, 0.5959, 0.3449], ["Si", 0.7155, 0.316, 0.3634], ["O", 0.0897, 0.2719, 0.5842], ["Si", 0.3325, 0.9842, 0.5189], ["Si", 0.583, 0.5331, 0.4617], ["O", 0.3953, 0.2659, 0.881], ["O", 0.7288, 0.7887, 0.6227], ["O", 0.1441, 0.2622, 0.2567], ["O", 0.5964, 0.5216, 0.7521], ["O", 0.1538, 0.8726, 0.6166], ["O", 0.9318, 0.2784, 0.7644], ["O", 0.0744, 0.6251, 0.7957], ["Si", 0.637, 0.6795, 0.7559], ["Si", 0.1623, 0.1255, 0.7705], ["Si", 0.7183, 0.874, 0.6681], ["O", 0.5163, 0.6309, 0.4683], ["O", 0.4717, 0.2986, 0.6784], ["N", 0.1478, 0.5079, 0.8636], ["O", 0.8488, 0.1315, 0.6224], ["O", 0.9318, 0.3747, 0.5937], ["Si", 0.4998, 0.2903, 0.389], ["O", 0.3887, 0.35, 0.5973], ["O", 0.7, 0.1036, 0.7306], ["Si", 0.5898, 0.3779, 0.2752], ["Si", 0.07, 0.332, 0.7332], ["O", 0.3621, 0.469, 0.2945], ["O", 0.7599, 0.2433, 0.3224], ["O", 0.6621, 0.3161, 0.7341], ["O", 0.9359, 0.2699, 0.8849], ["O", 0.3623, 0.5131, 0.5396], ["O", 0.2883, 0.1961, 0.3137], ["O", 0.2497, 0.096, 0.6556], ["O", 0.1772, 0.1168, 0.8286], ["O", 0.6132, 0.2482, 0.4098], ["O", 0.9846, 0.836, 0.4656], ["Si", 0.2045, 0.7768, 0.5937], ["O", 0.9733, 0.7213, 0.3158], ["O", 0.8635, 0.4281, 0.3853], ["Si", 0.9656, 0.5117, 0.564], ["N", 0.5254, 0.8812, 0.8676], ["O", 0.1003, 0.0535, 0.5752], ["Si", 0.9983, 0.1894, 0.3685], ["Si", 0.9777, 0.1688, 0.2625], ["Si", 0.1783, 0.5686, 0.8044], ["O", 0.0944, 0.4967, 0.4306], ["O", 0.9301, 0.0349, 0.229], ["O", 0.2526, 0.2613, 0.5184], ["O", 0.5614, 0.711, 0.799], ["O", 0.2575, 0.8286, 0.5395], ["Si", 0.9856, 0.2835, 0.6201], ["Si", 0.8565, 0.0607, 0.4653], ["Si", 0.6186, 0.1731, 0.7084], ["O", 0.6819, 0.3251, 0.2471], ["Si", 0.4216, 0.6485, 0.5072], ["N", 0.4424, 0.3499, 0.2439], ["N", 0.1448, 0.9284, 0.3856], ["O", 0.9336, 0.6872, 0.8569], ["Si", 0.0214, 0.4649, 0.3792], ["O", 0.3406, 0.0741, 0.5667], ["Si", 0.6342, 0.1211, 0.5114], ["Si", 0.2105, 0.0292, 0.6026], ["O", 0.9159, 0.485, 0.2786], ["O", 0.4629, 0.6461, 0.6246], ["O", 0.1665, 0.4785, 0.7565], ["Si", 0.1318, 0.8773, 0.4426], ["Si", 0.8455, 0.7969, 0.438], ["N", 0.7207, 0.1563, 0.827], ["O", 0.4966, 0.7788, 0.546], ["O", 0.6812, 0.2798, 0.5104], ["Si", 0.2012, 0.0942, 0.3591], ["O", 0.3413, 0.7908, 0.6197], ["Si", 0.1475, 0.6139, 0.4698], ["O", 0.8391, 0.0229, 0.7866], ["O", 0.1211, 0.1674, 0.3842], ["O", 0.4546, 0.0772, 0.7062], ["O", 0.5841, 0.3535, 0.8177], ["O", 0.4627, 0.091, 0.844], ["Si", 0.3638, 0.1484, 0.6967], ["O", 0.0384, 0.9774, 0.7564], ["Si", 0.4699, 0.7802, 0.6029], ["O", 0.5107, 0.6464, 0.2283], ["Si", 0.8029, 0.2855, 0.8678], ["Si", 0.7972, 0.138, 0.7775], ["O", 0.2162, 0.3503, 0.8334], ["O", 0.9293, 0.1215, 0.3176], ["Si", 0.3902, 0.3875, 0.5405], ["O", 0.0747, 0.6295, 0.5994], ["Si", 0.693, 0.0924, 0.6187], ["O", 0.87, 0.8108, 0.3803], ["N", 0.5928, 0.3425, 0.3356], ["Si", 0.8142, 0.3236, 0.271], ["O", 0.3487, 0.1691, 0.393], ["O", 0.8943, 0.1357, 0.4141], ["O", 0.048, 0.5368, 0.515], ["Si", 0.6672, 0.3935, 0.5408], ["Si", 0.5237, 0.2471, 0.8622], ["O", 0.6263, 0.0751, 0.5679], ["O", 0.665, 0.1881, 0.6526], ["Si", 0.0069, 0.8539, 0.3473], ["O", 0.6168, 0.5263, 0.6406], ["Si", 0.5976, 0.6519, 0.6464], ["O", 0.7984, 0.7785, 0.7658], ["O", 0.7402, 0.6404, 0.4528], ["O", 0.3284, 0.6916, 0.8025], ["N", 0.613, 0.7305, 0.7008], ["O", 0.6132, 0.9233, 0.6373], ["O", 0.1439, 0.7422, 0.4491], ["Si", 0.1033, 0.1755, 0.5432], ["Si", 0.663, 0.4304, 0.7695], ["Si", 0.4827, 0.7902, 0.8148], ["O", 0.3029, 0.6598, 0.4823], ["O", 0.5233, 0.9316, 0.7858], ["O", 0.8514, 0.9717, 0.6975], ["Si", 0.5177, 0.3692, 0.627], ["N", 0.6603, 0.271, 0.8986], ["O", 0.7382, 0.086, 0.4864], ["O", 0.1481, 0.7078, 0.2572], ["O", 0.876, 0.4386, 0.8482], ["Si", 0.0351, 0.6288, 0.2984], ["Si", 0.1025, 0.3448, 0.8753], ["O", 0.3028, 0.1511, 0.7482], ["O", 0.8243, 0.5103, 0.5527], ["Si", 0.2949, 0.3059, 0.2772], ["O", 0.1281, 0.2312, 0.7439], ["O", 0.6464, 0.5458, 0.275], ["O", 0.7961, 0.8996, 0.4584], ["O", 0.6022, 0.3258, 0.5928], ["O", 0.5168, 0.423, 0.4195], ["Si", 0.5572, 0.023, 0.8356], ["O", 0.0419, 0.3455, 0.3587], ["H", 0.9291, 0.2944, 0.2086], ["H", 0.222, 0.6903, 0.2557], ["H", 0.9694, 0.9832, 0.2417], ["H", 0.6015, 0.7125, 0.2193], ["H", 0.0964, 0.5443, 0.8822], ["H", 0.5228, 0.8589, 0.9028], ["H", 0.6811, 0.3299, 0.9282], ["H", 0.9821, 0.7814, 0.8485]]}, "definitions": "The barrier for holes is the channel's valence edge less the insulator's, and that for electrons is the insulator's conduction edge less the channel's. By our own rule, the glass's valence edge passes over one filled level for every 20 anions, which in oxides usually puts it 0.2 to 0.7 eV under the highest, and with nitrogen can put it further. Its conduction edge passes over up to as many empty levels that are spread over fewer than ten atoms.", "run_times": ["r²SCAN and HSE06 on the channel in our DFT code, 2 runs (3 to 12 atoms): 24 to 45 s each on 16 vCPUs (AMD EPYC, Intel Xeon).", "melt, quench and vibrations of the glass with PET-MAD, 6 runs (119 atoms): 1,652 to 2,579 s each on 4 vCPUs (AMD EPYC).", "r²SCAN relaxation of the glass in our DFT code, 6 runs (119 atoms): 101 to 241 s each on 16 vCPUs (AMD EPYC, Intel Xeon).", "levels of the glass in our DFT code, once with HSE06 and twice with dielectric-dependent PBE0, 6 runs (119 atoms): 208 to 285 s each on 16 vCPUs (AMD EPYC).", "melt and quench of the film with PET-MAD, 16 runs (151 atoms): 2,203 to 2,420 s each on 4 vCPUs (AMD EPYC).", "relaxation of the sheet on the film with PET-MAD and D3, 16 runs (187 atoms): 458 to 989 s each on 4 vCPUs (AMD EPYC).", "r²SCAN+rVV10 relaxation of the stack in our DFT code, 16 runs (187 atoms): 73 to 184 s each on 16 vCPUs (AMD EPYC, Intel Xeon)."]}